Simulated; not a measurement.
{"formula": "K2TiO3", "space_group": "Cmcm", "property": "point defect", "of": {"defect": "Ba on K's site"}, "method": {"name": "HSE06 supercell at one k-point, with the atoms held where r²SCAN left them after a search in PBEsol, and corrected for its size", "program": "VASP 6.6.1, with our DFT code for the band gap and the permittivities, and pydefect 0.10.1 for the correction"}, "notes": ["Charges from +1 to −1 were calculated, in a supercell of 72 atoms whose images lie 10.0 Å apart. There, at one mean-value k-point, away from Γ, VASP relaxed ten defect structures with PBEsol, and then, with r²SCAN, the best at each charge that the defect held. A relaxation stops, often at its first step in the second functional, once it is predicted to gain under 4 meV more in the first or 8 meV in the second, and that gain is counted. One that runs out of steps may have up to 50 meV left. The size correction (after Kumagai and Oba) uses a static permittivity of 7 to 24 by axis.", "Only the nearest neighbours are listed, so longer bonds may be left out.", "In such a compound of Ti, HSE06's gap may be too wide as well as too narrow, and the levels' depths err with it.", "The remaining notes are on the crystal's structure and ground state.", "In a wide-gap oxide of Ti, V, Nb, Ta, Mo or W, the gap in r²SCAN is typically 0 to 15% below the measured edge of absorption, by our tests."], "caution": "Some of these results are doubtful; see the notes after them.", "values": {"host_band_gap_eV": 5.19, "stable_charges": [1, 0], "further_charges_may_be_stable": true, "transition_levels": [{"charges": "+1/0", "above_valence_band_eV": null, "below_conduction_band_eV": null}]}, "structure": {"cell": {"a": 10.029, "b": 6.955, "c": 5.446}, "sites": [["K", "8g", 0.1624, 0.1482, 0.25], ["Ti", "4c", 0, 0.5852, 0.25], ["O", "4c", 0, 0.8379, 0.25], ["O", "8e", 0.3737, 0, 0]], "relaxed_in": "r²SCAN", "starting_structure": "a calculated one from the Materials Project"}, "ground_state": {"method": "r²SCAN", "program": "our DFT code", "energy_above_hull_meV_per_atom": 0, "magnetic_order": "none"}, "notes_on_the_results": {"notes": ["VASP then ran HSE06 on two of the defect's structures and on the perfect cell, with the atoms held. Those are the states that were stable in r²SCAN or might become so, and the hybrid hasn't tested any other charge. The valence-band top is the perfect cell's highest level, moved by r²SCAN's step from its k-point to the true top, and the gap of 5.2 eV is HSE06's by our DFT code.", "As the Fermi level rises through the gap, the defect's charge goes from +1 to 0. (+1/0) isn't settled: at a charge of 0, the study in r²SCAN, with self-interaction taken out, traps its electron, and the hybrid binds it less than that study does, and by under 0.6 eV if at all, on a structure from that study. It isn't known whether the defect can turn negative.", "Counting from the valence-band top, the study from r²SCAN's energies, in the same gap, has (+1/0) at 4.19 eV. That study's energy at a charge of 0 isn't plain r²SCAN's, whose self-interaction tends to spread a carrier. The trapped electron's energy is taken from its orbital, as calculated in the same structure without that carrier.", "At a charge of +1, it has 7 O at 2.62 to 2.98 Å and 1 K at 3.35 Å, where K had 7 O at 2.70 to 3.17 Å and 1 K at 3.26 Å.", "With self-interaction taken out, the study in r²SCAN traps an electron 1.00 eV from the conduction-band bottom, at a charge of 0. Methods can differ by half an eV or more on such a carrier, even on one structure.", "At a charge of −1 the extra electrons spread widely from each of the search's usual starting structures that settled in PBEsol, whose conduction band lies too low. So four distorted starting structures were relaxed again at a k-point where that band lies 0.22 eV higher. None gave a settled structure with those electrons localised in the gap. A DX centre isn't ruled out.", "These further numbers aren't settled. A state at a charge of 0 isn't counted, since a carrier is bound less than in r²SCAN with its self-interaction taken out. If it is counted, then by HSE06's own states, at +1 and 0, (+1/0) lies 0.55 eV below the conduction-band bottom.", "No starting structure put a second electron into the first one's distortion, so a state with two may lie lower than any here, which would deepen its level or add one."], "on_the_method": {"known_error": "Twenty donors' levels were 0.13 eV from measured ones on average, but the eight deeper than 0.1 eV were 0.3 off and the worst 1.2."}}, "run_times": {"this_property": ["Our DFT code, r²SCAN single point (12 atoms, 75 k-points): 8 s on 4 vCPUs (AMD EPYC).", "Our DFT code, HSE06 single point with band energies (12 atoms, 36 k-points, bands at 2 k-points): 36 s on 16 vCPUs (AMD EPYC).", "Our DFT code, r²SCAN single point with band energies (12 atoms, 90 k-points, bands at 4 k-points): 8 s on 4 vCPUs (AMD EPYC).", "Our DFT code, r²SCAN DFPT Γ-point phonons, permittivity and Born charges with their ground state (12 atoms, 75 k-points, further k-points of its own for the field's response): 27 s on 16 vCPUs (AMD EPYC).", "pydefect, finite-size charge corrections, 16 runs: 2 to 4 s each on 4 vCPUs, summing to 40 s.", "Its runs, timed or not, include those on the perfect crystal, and the semilocal search for the defect's structures."]}}